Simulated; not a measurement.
{"step": "H in the O vacancy → the vacancy + H on a nearby anion, in a cell of charge +1", "site": "a vacancy of O", "place": "1.4 Å into the amorphous SiO₂ from interface 2, amorphous HfO₂ over amorphous SiO₂", "stack": "amorphous HfO₂ on amorphous SiO₂", "series": ["the step H in the O vacancy → the vacancy + H on a nearby anion, in a cell of charge +1, at the O vacancy of amorphous SiO₂ in a stack of amorphous HfO₂ on amorphous SiO₂, by its depth at interface 2, amorphous HfO₂ over amorphous SiO₂"], "model": "The clean cell has 225 atoms and is 11.0 × 11.0 Å in the plane. It repeats 12 Å of amorphous HfO₂ and 12 Å of amorphous SiO₂, with no vacuum. The periodic stack has 12 Å of amorphous HfO₂ and 12 Å of amorphous SiO₂, with two abrupt interfaces and no hydrogen. Both glasses were melted and quenched together, with walls to keep their cations from mixing, on the learned potential NEP89, and then annealed on the learned potential PET-MAD, while a restraint kept the layers from polarising along the normal. This one was chosen from 12 that r²SCAN relaxed, by their energies, gaps, built-in fields and odd coordinations. r²SCAN aged it by keeping whichever of 441 local disturbances lowered it, and relaxed its atoms and its period at a fixed area. It is one model of many possible local structures.", "method": "Plane-wave PAW DFT in our DFT code, with waves that fade out about a cutoff of 510 eV and end at 561, the one k-point (¼, ¼, ¼) and 0.01 eV of Gaussian smearing. A model of springs sketched routes for this step, with its possible partners and the sides from which they meet. A learned potential followed those, and proposed 4 routes. The meta-GGA r²SCAN took a single point at each one's top, and relaxed the ends of the lowest 3, with all atoms free in a fixed lattice. It ran a climbing-image nudged elastic band of five inner images on 2 of them, and the one with about the lowest top is given, with a preference for the named bonds and for low ends. The screened hybrid HSE06 then relaxed that route's ends and band again. The values in the double range-separated hybrid HISS are single points on HSE06's structures. A charge's periodic images are removed by this study's own solution of Komsa and Pasquarello's model for layered dielectrics. A band edge is the bulk's in the same functional, lined up by the potential in its layer. Every functional's start, top and end were solved with a search for lower electronic states. This is one step at one site of one model, and another mechanism can be lower. The energies have no vibrations, tunnelling or temperature.", "known_errors": "Against 10 measured activation energies of H₂'s reaction with dangling bonds and of the H's loss, with zero-point terms, HSE06 was 0.35 eV off on average (16% of their size). That missed our marks, but beat predicting no change between like cases. The others' mean misses were: HISS 0.36 eV (17%), r²SCAN 0.39 eV (18%). At the Si and Ge of a channel, its barriers counted from H₂ in the gas were on average 0.33 eV too low (21%), and its energies to free an H atom 0.48 eV too high (18%). Some of the measured barriers count from H₂ dissolved in the oxide, which could move that first error by 0.1 eV (6%) either way. Those are all in Si, SiGe, SiC or SiO₂, and no other material's, passivant's or step's energy was checked. In 162 cases drawn at random, a wider search from another seed found a top over 0.1 eV lower in r²SCAN for 11, by up to 1.05 eV (65% of its barrier). In 124 cases, VASP's r²SCAN barrier on the same structures differed by 0.01 eV on average (0.9%).", "notes": ["In HSE06 and r²SCAN the program warned that an end may lie above its minimum, which would make the barrier from it too low.", "In HSE06 and r²SCAN an atom over 5 Å away moves by over 0.4 Å between the ends, so the energies may include a change in the stack itself.", "In HSE06 the path passes a well of at least 0.96 eV, so it is more than one step, and only one of its tops was climbed.", "In r²SCAN the path passes a well of at least 0.99 eV, so it is more than one step, and only one of its tops was climbed.", "In r²SCAN another route's start, with the reactants placed otherwise, lies 0.75 eV under this one's, so the barrier from there is that much higher.", "The two paths differ in whether Hf2–O89, Hf31–O203 and Hf31–O85 change, so some of the functionals' spread may come from that."], "conventions": "The reaction energy is the end's less the start's. Each is this route's own local minimum, with the reactants or the products side by side, and their lowest form can lie well under it. Atoms keep their numbers in the clean stack, but for added ones and the site's own H, which follow those, and z runs across the layers. Each near atom is given in one periodic image, so a bond may cross the cell's edge. An IAO charge is an atom's charge in our DFT code's intrinsic atomic orbitals. This thin cell's gap is wider than the bulk's, so it can hold a carrier on atoms that it would leave in a thick layer.", "bonds_in_HSE06": {"broken": ["Hf2–O89", "Hf31–O203", "Si132–O205", "Si150–H226"], "formed": ["Hf32–O54", "Si132–Si150", "O216–H226"]}, "barrier_eV": {"HSE06": 3.08, "HISS": 3.46, "r²SCAN": 3.08}, "reverse_barrier_eV": {"HSE06": 2.21, "HISS": 2.39, "r²SCAN": 2.04}, "reaction_energy_eV": {"HSE06": 0.87, "HISS": 1.07, "r²SCAN": 1.04}, "agreement_of_the_functionals": {"spread_of_the_barrier": "0.38 eV, or 12% of HSE06's barrier", "all_give_the_reaction_energy_one_sign": true}, "paths": {"HSE06": {"distance_along_it_angstrom": [0.0, 0.99, 2.45, 4.13, 6.22, 8.08, 10.01], "uncorrected_energy_eV": [0.0, 0.11, 0.79, 3.09, 0.85, 1.81, 0.89], "lengths_angstrom": {"Hf2–O89": [2.46, 2.67, 2.8, 2.78, 2.76, 2.53, 2.86], "Hf31–O203": [2.39, 2.82, 2.97, 2.9, 2.88, 2.32, 2.91], "Hf32–O54": [3.02, 2.71, 2.35, 2.35, 2.31, 2.34, 2.31], "Si132–Si150": [4.1, 4.09, 3.38, 3.0, 2.49, 2.5, 2.48], "Si132–O205": [1.79, 1.83, 2.97, 3.36, 3.68, 3.54, 3.54], "Si150–H226": [1.47, 1.47, 1.55, 1.81, 3.56, 2.17, 2.19], "O216–H226": [2.57, 2.58, 2.57, 2.24, 3.39, 1.42, 0.99]}}, "r²SCAN": {"distance_along_it_angstrom": [0.0, 1.35, 3.34, 4.79, 5.45, 6.91, 8.45], "uncorrected_energy_eV": [0.0, 0.11, 3.08, 1.17, 1.07, 2.06, 1.06], "lengths_angstrom": {"Hf31–O85": [3.06, 3.02, 2.94, 2.87, 2.81, 2.78, 2.67], "Hf32–O54": [2.91, 2.72, 2.37, 2.35, 2.34, 2.33, 2.33], "Si132–Si150": [4.12, 4.14, 3.04, 2.55, 2.5, 2.52, 2.49], "Si132–O205": [1.8, 1.86, 3.33, 3.66, 3.61, 3.48, 3.51], "Si150–H226": [1.47, 1.47, 1.83, 2.92, 3.09, 2.06, 2.2], "O216–H226": [2.57, 2.57, 2.26, 2.76, 2.84, 1.11, 0.99]}}}, "hydrogen's_vibrations_in_r²SCAN": {"moving_atoms_with_all_others_held": ["H226"], "harmonic_modes_per_cm": {"start": [824, 834, 2254], "top": ["1299i", 893, 1724], "end": [791, 1086, 3194]}, "zero_point_energy_to_add_eV": {"barrier": {"H": -0.08, "D": -0.057}, "reverse_barrier": {"H": -0.152, "D": -0.108}, "reaction_energy": {"H": 0.072, "D": 0.051}}}, "rates": {"about": "Estimates as (kT/h) exp(−barrier/kT), with any zero-point term above, and with no entropy or tunnelling. They are for atoms that already lie as at that end, so the supply of a reactant isn't in them. A barrier under 0.15 eV has none, nor has a path with no top between its ends, or an end that is held or that lies over a dip. The isotope ratio is from the harmonic partition functions of the modes above. An error of 0.1 eV is a factor of 18 at 125 °C, and of 6 at 400 °C.", "forward at 125 °C": {"log10_per_second": {"HSE06": -25.1, "HISS": -29.9, "r²SCAN": -25.1}, "spread_in_decades": 4.8, "rate_over_that_with_D_for_every_moving_H": 2.1}, "forward at 400 °C": {"log10_per_second": {"HSE06": -9.3, "HISS": -12.2, "r²SCAN": -9.3}, "spread_in_decades": 2.9, "rate_over_that_with_D_for_every_moving_H": 1.7}, "reverse at 125 °C": {"log10_per_second": {"HSE06": -13.1, "HISS": -15.4, "r²SCAN": -11.0}, "spread_in_decades": 4.4, "rate_over_that_with_D_for_every_moving_H": 3.8}, "reverse at 400 °C": {"log10_per_second": {"HSE06": -2.3, "HISS": -3.6, "r²SCAN": -1.0}, "spread_in_decades": 2.6, "rate_over_that_with_D_for_every_moving_H": 2.3}}, "electrons_in_HSE06": {"gap of amorphous HfO₂, eV": 5.55, "start": {"iao_charges": {"H226": -0.19, "Si132": 1.8, "Si150": 1.49, "Hf21": 1.64, "O216": -0.88}, "localised orbitals over the valence edge of amorphous HfO₂": [{"eV": -0.49, "spin": "both", "filling": 1.0, "largest_shares": {"O216": 0.16, "O43": 0.06, "O92": 0.04, "O183": 0.03}}]}, "top": {"iao_charges": {"H226": 0.16, "Si132": 1.6, "Si150": 1.34, "Hf21": 1.59, "O216": -0.92}, "localised orbitals over the valence edge of amorphous HfO₂": [{"eV": 0.84, "spin": "both", "filling": 1.0, "largest_shares": {"O75": 0.22, "H226": 0.2, "Si150": 0.14, "Si132": 0.11}}, {"eV": 4.89, "spin": "both", "filling": 0.0, "largest_shares": {"Si132": 0.25, "H226": 0.13, "Hf21": 0.11, "O118": 0.07}}]}, "end": {"iao_charges": {"H226": 0.38, "Si132": 1.42, "Si150": 1.28, "Hf21": 1.59, "O216": -0.79}, "localised orbitals over the valence edge of amorphous HfO₂": [{"eV": 0.39, "spin": "both", "filling": 1.0, "largest_shares": {"Si150": 0.25, "Si132": 0.18, "O75": 0.17, "O199": 0.09}}, {"eV": 5.58, "spin": "both", "filling": 0.0, "largest_shares": {"Hf21": 0.27, "Si150": 0.08, "Hf31": 0.06, "Si132": 0.05}}]}}, "ends_in_HSE06": {"start": [{"atom": "H226", "bonds_angstrom": {"Si150": 1.472}}, {"atom": "Si132", "bonds_angstrom": {"O75": 1.568, "O199": 1.603, "O118": 1.61, "O205": 1.794}, "bond_angles_degrees": [98.1, 104.2, 110.2, 111.4, 114.6, 117.1]}, {"atom": "Si150", "bonds_angstrom": {"H226": 1.472, "O216": 1.596, "O96": 1.616, "O208": 1.655}, "bond_angles_degrees": [104.4, 104.7, 109.4, 111.3, 113.0, 113.8]}, {"atom": "Hf21", "bonds_angstrom": {"O85": 2.014, "O115": 2.017, "O170": 2.06, "O187": 2.064, "O208": 2.169, "O102": 2.25}}, {"atom": "O216", "bonds_angstrom": {"Si150": 1.596, "Hf28": 2.016}, "bond_angles_degrees": [137.6]}], "end": [{"atom": "H226", "bonds_angstrom": {"O216": 0.992}}, {"atom": "Si132", "bonds_angstrom": {"O75": 1.608, "O199": 1.613, "O118": 1.663, "Si150": 2.481}, "bond_angles_degrees": [91.3, 103.2, 107.4, 109.0, 117.1, 129.0]}, {"atom": "Si150", "bonds_angstrom": {"O96": 1.627, "O208": 1.633, "O216": 1.693, "Si132": 2.481}, "bond_angles_degrees": [96.3, 96.8, 104.0, 111.0, 116.5, 125.6]}, {"atom": "Hf21", "bonds_angstrom": {"O85": 2.002, "O115": 2.008, "O170": 2.045, "O187": 2.049, "O208": 2.136, "O102": 2.256}}, {"atom": "O216", "bonds_angstrom": {"H226": 0.992, "Si150": 1.693, "Hf28": 2.204}, "bond_angles_degrees": [102.2, 106.1, 119.8]}]}, "near_atoms_in_HSE06_angstrom": {"start": {"H226": [1.06, -0.33, -1.07], "O75": [-0.65, 1.39, 0.56], "Si132": [-0.55, 2.25, -0.76], "Si150": [1.38, -1.29, 0.0], "O216": [0.6, -1.02, 1.36], "Hf28": [-0.17, 0.56, 2.35], "O199": [-0.52, 1.39, -2.11], "O115": [1.64, 1.43, 2.18], "O96": [1.11, -2.81, -0.48], "O169": [-1.53, -2.54, -0.15], "O208": [2.97, -1.0, 0.35], "O118": [0.58, 3.39, -0.8], "O212": [-2.09, -1.23, 2.39], "Si127": [-0.37, -3.49, -0.69], "O213": [-3.53, -0.65, 0.32], "Si133": [-1.25, 0.5, -3.27], "O159": [-1.08, -1.09, -3.06], "Hf21": [3.33, 0.98, 1.17], "Hf4": [-3.0, -2.6, 1.12], "O92": [0.18, -0.78, 3.9], "O205": [-2.09, 3.15, -0.59], "O85": [2.9, 2.7, 0.21], "O89": [0.14, 2.46, 3.86], "O158": [1.19, -2.17, -3.58], "O102": [3.39, -0.55, 2.82], "O157": [-0.43, -4.83, 0.22], "Hf31": [2.12, 3.23, 3.13], "Hf22": [1.6, -2.27, 4.2], "Hf16": [4.25, -2.16, 1.77], "O54": [-3.76, 2.11, 1.53], "O70": [-2.31, -4.15, 2.45], "Hf2": [1.09, 3.1, 6.05], "O203": [4.07, 4.55, 3.56], "Hf32": [-5.46, 3.14, 3.8]}, "top, those over 0.1 Å from the start": {"H226": [0.0, 0.0, 0.0], "O75": [-0.75, 0.95, 0.31], "Si132": [0.27, 1.42, -0.87], "Si150": [1.37, -1.17, 0.19], "O216": [0.78, -1.23, 1.7], "Hf28": [-0.28, 0.52, 2.43], "O199": [-0.15, 1.04, -2.36], "O115": [1.5, 1.4, 1.88], "O96": [1.06, -2.54, -0.59], "O169": [-1.55, -2.44, -0.18], "O208": [2.97, -0.86, 0.3], "O118": [0.91, 2.89, -0.79], "O212": [-2.02, -1.13, 2.4], "Si127": [-0.36, -3.37, -0.7], "Si133": [-1.17, 0.28, -3.4], "O159": [-1.14, -1.32, -3.21], "O92": [0.11, -0.64, 4.02], "O205": [-2.54, 3.18, -0.35], "O85": [3.17, 2.86, 0.35], "O89": [0.03, 2.34, 3.66], "O158": [1.23, -2.27, -3.6], "O157": [-0.37, -4.67, 0.27], "Hf31": [1.89, 3.1, 3.07], "Hf22": [1.57, -2.22, 4.09], "O54": [-4.11, 2.43, 1.89], "O70": [-2.3, -4.04, 2.49], "O203": [4.27, 4.7, 3.52], "Hf32": [-5.44, 3.18, 3.67]}, "end, those over 0.1 Å from the start": {"H226": [-0.36, -1.57, 0.97], "O75": [-0.7, 1.21, 0.4], "Si132": [0.35, 1.29, -0.82], "Si150": [1.37, -0.87, -0.17], "O216": [0.46, -1.09, 1.24], "Hf28": [-0.36, 0.66, 2.3], "O199": [-0.22, 1.0, -2.3], "O115": [1.55, 1.35, 1.96], "O96": [1.04, -2.32, -0.84], "O169": [-1.45, -2.39, -0.06], "O208": [2.91, -0.82, 0.37], "O118": [1.03, 2.81, -0.83], "O212": [-2.04, -1.09, 2.35], "Si127": [-0.3, -3.29, -0.74], "Si133": [-1.21, 0.27, -3.36], "O159": [-1.2, -1.34, -3.21], "Hf21": [3.4, 1.07, 1.23], "O92": [0.2, -0.76, 3.78], "O205": [-2.61, 3.19, -0.36], "O85": [3.18, 2.93, 0.52], "O89": [0.01, 2.4, 3.59], "O158": [1.17, -2.28, -3.67], "O157": [-0.19, -4.55, 0.28], "Hf31": [1.91, 3.11, 3.05], "O54": [-4.14, 2.48, 1.89], "O70": [-2.3, -4.0, 2.47], "O203": [4.3, 4.71, 3.53], "Hf32": [-5.42, 3.19, 3.68]}}, "other_routes_in_r²SCAN": ["Its top lies 0.03 eV over the given one's."], "run_times": ["r²SCAN relaxation in our DFT code (225 atoms): 109 s on 16 vCPUs (AMD EPYC).", "r²SCAN single point with a search for lower states in our DFT code, 4 runs (225 atoms): 203 to 1,122 s each on 16 vCPUs (AMD EPYC, AMD EPYC 9755, Intel Xeon).", "sketches of the reaction's routes from a model of springs: 4 s on 2 vCPUs (AMD EPYC).", "searches for saddles and their ends with a learned potential, and not DFT (225 atoms): 45 s on one shared H100.", "r²SCAN single point in our DFT code, 4 runs (225 atoms): 44 to 97 s each on 16 vCPUs (AMD EPYC, AMD EPYC 9755).", "r²SCAN relaxation of a reaction's end in our DFT code, 6 runs (225 atoms): 137 to 295 s each on 16 vCPUs (AMD EPYC, AMD EPYC 9755, Intel Xeon).", "r²SCAN elastic band in our DFT code, 2 runs (225 atoms): 1,404 to 1,601 s each on 16 vCPUs (AMD EPYC, Intel Xeon).", "HSE06 relaxation in our DFT code (225 atoms): 633 s on 16 vCPUs (AMD EPYC).", "HSE06 single point with a search for lower states in our DFT code (225 atoms): 48 s on one H200.", "HSE06 relaxation of a reaction's end in our DFT code, 2 runs (225 atoms): 974 to 1,365 s each on 16 vCPUs (Intel Xeon).", "HSE06 elastic band in our DFT code (225 atoms): 4,243 s on 32 vCPUs (AMD EPYC).", "HSE06 single point with a search for lower states in our DFT code, 3 runs (225 atoms): 1,035 to 3,388 s each on 32 vCPUs (AMD EPYC, Intel Xeon).", "HISS single point with a search for lower states in our DFT code, 3 runs (225 atoms): 1,038 to 1,444 s each on 32 vCPUs (AMD EPYC).", "HISS single point with a search for lower states in our DFT code (225 atoms): 75 s on one H200.", "r²SCAN displacements of hydrogen in our DFT code, 3 runs (225 atoms): 278 to 484 s each on 16 vCPUs (Intel Xeon, Intel Xeon 6975P-C, Intel Xeon Platinum 8488C)."]}